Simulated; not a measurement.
{"film": "amorphous Ga₂O₃", "defect": "none", "method": "Plane-wave PAW DFT in VASP 6.6.1, with the potentials In_d, Ga_d_GW, Zn, O and H, at 450 eV, in a periodic amorphous cell of about 72 metal atoms, made self-consistent at the one k-point (¼, ¼, ¼). Each run begins with a rough one in PBEsol, which in a charged cell gives a BRMIX warning, as it starts from neutral atoms. Every run is a single point at a structure that r²SCAN relaxed in our DFT code, in a cell that a learned potential had quenched. r²SCAN and LAK are meta-GGAs, and HSE06 is a screened hybrid. A shift is a core electron's binding energy, as XPS sees it, less its element's mean in the perfect cell. An initial-state shift has no hole, and is that of the depth of r²SCAN's 1s level, for the metals too. A shift with the hole comes from the cost in total energy of taking an electron from one atom's O 1s, In 3d, Ga 2p or Zn 2p shell and out of the cell, while the valence electrons relax, without spin, and the atoms and the other core electrons are held. That cost less the 1s level's depth is set against its mean over eight O, or two atoms of that metal, drawn at random from the perfect cell, and the difference is added to the initial-state shift. So a cell's drawn atoms of one element have the same mean shift in every method, and the methods' agreement on the metals is partly by construction. The crystals were relaxed in r²SCAN in VASP, and then run likewise. In, Ga and Zn count as bonded to O within 2.65, 2.35 and 2.5 Å, and to H within 2.45, 2.2 and 2.25, and H to O within 1.3.", "film's_making": "The film is modelled by 8 cubic, periodic and stoichiometric cells of 180 atoms, with no surface and no hydrogen of their own. A learned potential cooled each from a melt, at 10 K/ps from 1,900 to 700 K, at no pressure. r²SCAN relaxed the cells to zero pressure, though a cube keeps a shear stress of about 1 GPa, and aged them: it put a vacancy (neutral, and +2) or a proton at each O, or a hydride beside each metal atom, relaxed, undid that and relaxed again, and kept any form that was over 0.04 eV lower with no O–O or metal–metal bond. A wider search can still find lower ones. A sputtered or ALD film isn't made so, and its structure may differ.", "known_errors": "An initial-state shift can have the wrong sign beside a defect: in our first 450 or so defects, r²SCAN's hole added 0.4 to 1.0 eV at a hydroxyl, and took 0.3 to 1.0 eV from a metal with trapped electrons, 0.2 ± 0.1 from a hydride's metal and 0.1 ± 0.2 from an O beside a vacancy. Beside a charged defect that was alone, with no free carriers, the shifts would be roughly 0.2 eV higher for each positive charge and lower for each negative one, which can be 100% of them, and that isn't added. The few drawn atoms leave the zero of the shifts with a hole unsure by about 0.04 eV, or 8% of a shift of 0.5 eV. In five defects' cells, a cutoff of 600 eV or four k-points moved r²SCAN's shifts by at most 0.01 eV, or 2% of their mean size. Between gases, such shifts were within about 5% of those of PySCF with all electrons, though each metal had only two or three gases. No larger cell was tried, and no second code has repeated a film.", "lab_check": "Against hydroxyls' measured O 1s shifts in eight crystalline hydroxides and oxyhydroxides, r²SCAN's were 14% (0.16 eV) off on average, mostly too small, which passes our bar of 25%. LAK's and HSE06's were 12% off. In amorphous InGaZnO₄, ZnGa₂O₄ and ZnAl₂O₄, seven separations of O 1s from a metal's line, less the same in that metal's own oxide, were 92% (0.23 eV) off in r²SCAN, which misses that bar, though the sources themselves scatter by 0.1 to 0.3 eV. The shifts of metal–metal bonds in GaSe and InSe had the right sign and were 33% too small, but are too few for a test. No shift at a vacancy or a hydride was checked.", "series": "XPS shifts: perfect cells of amorphous Ga₂O₃", "cell": {"name": "cell 3", "atoms": "Ga72 O108", "side_Å": 12.74, "film's_density_g/cm³": 5.26}, "atoms": [{"line": "Ga 2p of atom 0", "neighbours": "O at 1.86, 1.86, 1.87 and 1.90 Å; nearest metal Ga at 2.85 Å", "initial-state_shift_in_r²SCAN_eV": 0.21, "shift_with_the_hole_eV": {"r²SCAN": 0.22, "LAK": 0.22, "HSE06": 0.22}}, {"line": "Ga 2p of atom 31", "neighbours": "O at 1.84, 1.86, 1.89 and 1.90 Å; nearest metal Ga at 3.18 Å", "initial-state_shift_in_r²SCAN_eV": 0.04, "shift_with_the_hole_eV": {"r²SCAN": 0.03, "LAK": 0.03, "HSE06": 0.03}}, {"line": "O 1s of atom 84", "neighbours_(and_how_many_O_each_metal_has)": "Ga at 1.81 Å (5 O), Ga at 1.90 Å (6 O), Ga at 2.23 Å (5 O)", "initial-state_shift_in_r²SCAN_eV": -0.97, "shift_with_the_hole_eV": {"r²SCAN": -1.1, "LAK": -1.1, "HSE06": -1.11}}, {"line": "O 1s of atom 86", "neighbours_(and_how_many_O_each_metal_has)": "Ga at 1.85 Å (5 O), Ga at 1.87 Å (4 O), Ga at 1.92 Å (5 O)", "initial-state_shift_in_r²SCAN_eV": -0.17, "shift_with_the_hole_eV": {"r²SCAN": -0.22, "LAK": -0.24, "HSE06": -0.21}}, {"line": "O 1s of atom 91", "neighbours_(and_how_many_O_each_metal_has)": "Ga at 1.82 Å (4 O), Ga at 1.83 Å (4 O), Ga at 1.85 Å (4 O)", "initial-state_shift_in_r²SCAN_eV": 0.23, "shift_with_the_hole_eV": {"r²SCAN": 0.46, "LAK": 0.45, "HSE06": 0.47}}, {"line": "O 1s of atom 100", "neighbours_(and_how_many_O_each_metal_has)": "Ga at 1.86 Å (5 O), Ga at 1.89 Å (4 O), Ga at 1.89 Å (4 O)", "initial-state_shift_in_r²SCAN_eV": 0.4, "shift_with_the_hole_eV": {"r²SCAN": 0.43, "LAK": 0.46, "HSE06": 0.44}}, {"line": "O 1s of atom 139", "neighbours_(and_how_many_O_each_metal_has)": "Ga at 1.82 Å (4 O), Ga at 1.90 Å (5 O), Ga at 1.97 Å (5 O)", "initial-state_shift_in_r²SCAN_eV": -0.26, "shift_with_the_hole_eV": {"r²SCAN": -0.26, "LAK": -0.27, "HSE06": -0.27}}, {"line": "O 1s of atom 140", "neighbours_(and_how_many_O_each_metal_has)": "Ga at 1.84 Å (4 O), Ga at 1.89 Å (4 O), Ga at 2.01 Å (6 O)", "initial-state_shift_in_r²SCAN_eV": -0.54, "shift_with_the_hole_eV": {"r²SCAN": -0.55, "LAK": -0.55, "HSE06": -0.57}}, {"line": "O 1s of atom 166", "neighbours_(and_how_many_O_each_metal_has)": "Ga at 1.84 Å (5 O), Ga at 1.86 Å (4 O), Ga at 1.97 Å (6 O)", "initial-state_shift_in_r²SCAN_eV": -0.66, "shift_with_the_hole_eV": {"r²SCAN": -0.66, "LAK": -0.67, "HSE06": -0.66}}, {"line": "O 1s of atom 179", "neighbours_(and_how_many_O_each_metal_has)": "Ga at 1.83 Å (4 O), Ga at 1.91 Å (5 O), Ga at 1.94 Å (5 O)", "initial-state_shift_in_r²SCAN_eV": -0.19, "shift_with_the_hole_eV": {"r²SCAN": -0.26, "LAK": -0.25, "HSE06": -0.26}}], "initial-state_shifts_of_all_its_atoms_in_r²SCAN_eV": {"Ga": {"atoms": 72, "standard_deviation": 0.24, "least": -0.54, "most": 0.66, "mean_by_neighbours,_where_three_or_more_have_them": {"the 29 with 4 O": 0.05, "the 40 with 5 O": -0.03, "the 3 with 6 O": -0.15}}, "O": {"atoms": 108, "standard_deviation": 0.35, "least": -0.97, "most": 0.91, "mean_by_neighbours,_where_three_or_more_have_them": {"the 96 with Ga3": -0.01, "the 11 with Ga4": 0.16}}}, "mean_binding_energy_of_O_1s_less_a_metal_line's,_less_the_same_in_its_crystalline_oxide_eV": {"Ga 2p, against β-Ga₂O₃": {"r²SCAN": -0.08, "LAK": -0.06, "HSE06": -0.09}}, "mean_seconds_for_one_hole_on_16_vCPUs,_with_the_last_two_starting_from_r²SCAN's_orbitals": {"the start in PBEsol": 266, "r²SCAN": 359, "LAK": 340, "HSE06": 2650}, "run_times": ["r²SCAN ground state, with core levels and field gradients, in VASP (180 atoms): 475 s on 16 vCPUs (Intel Xeon).", "single points with a core hole in r²SCAN, then LAK, then HSE06, in VASP, 10 runs (180 atoms): 2,996 to 4,424 s each on 16 vCPUs (AMD EPYC, Intel Xeon).", "LAK ground state, with core levels and field gradients, in VASP (180 atoms): 823 s on 16 vCPUs (Intel Xeon).", "HSE06 ground state, with core levels and field gradients, in VASP (180 atoms): 2,224 s on 16 vCPUs (Intel Xeon)."]}